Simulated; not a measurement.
{"formula": "K4NaCuAs2", "space_group": "P6_3/mmc", "property": "orbital make-up of the electronic states", "method": {"name": "r²SCAN+rVV10, with Löwdin's projections of the states", "program": "our DFT code", "known_error": "In our tests on 61 crystals, our DFT code and VASP agreed within 0.05 eV on a centre and 1 point on a share nine times in ten, but another choice of orbitals often changes a share by 10 to 60% of itself, and typically moves a centre by 0.1 eV, or by 0.3 for an early metal's d and 0.7 for a metal's p."}, "notes": ["Our DFT code projects the states on free atoms' orbitals, made orthogonal by Löwdin's method, and our own script averages over energy, so counts and shares are approximate.", "A shell's centre is the mean energy of the middle 80% of its filled states, over all its element's atoms, and its marks are the means around their 10% and 90% points. Its count includes its share of the bonds, so a formally empty shell has one too.", "Energies are from the valence-band top, and states are counted down to −12 eV, or −17 for K 3p, As 4s and As 4p. A shell may have gaps between its marks, so its centre is a mean and needn't be a level. Weight in a distant band can pull a mark far out, and the centre too.", "The shares of the highest filled and the lowest empty state are means over any states that are degenerate with them. Those within 0.3 eV can differ, since a flatter band nearby can outweigh that state."], "caution": "Some of these results are doubtful; see the notes after them.", "structure": {"cell": {"a": 5.584, "c": 18.581}, "sites": [["K", "4e", 0, 0, 0.1528], ["K", "4f", "1/3", "2/3", 0.0518], ["Na", "2c", "1/3", "2/3", 0.25], ["Cu", "2d", "1/3", "2/3", 0.75], ["As", "4f", "1/3", "2/3", 0.627]], "relaxed_in": "r²SCAN+rVV10", "starting_structure": "a calculated one, made by putting other elements into a structure from the Materials Project or the Crystallography Open Database and relaxing it with the learned potential PET-OMat"}, "values": {"filled_shells": {"K 3p": {"electrons_per_atom": 6.0, "centre_eV": -14.82, "lower_mark_eV": -15.1, "upper_mark_eV": -14.6}, "Cu 3d": {"electrons_per_atom": 9.8, "centre_eV": -2.18, "lower_mark_eV": -2.7, "upper_mark_eV": -1.4}, "As 4s": {"electrons_per_atom": 1.8, "centre_eV": -9.44, "lower_mark_eV": -9.7, "upper_mark_eV": -8.1}, "As 4p": {"electrons_per_atom": 4.7, "centre_eV": -1.16, "lower_mark_eV": -2.9, "upper_mark_eV": -0.1}}, "shares_within_0.3_eV_of_the_valence_band_top_percent": {"As 4p": 77, "Cu 3d": 15, "the rest": 8}, "shares_within_0.3_eV_of_the_conduction_band_bottom_percent": {"As 4s": 20, "As 4p": 9, "Cu 3d": 7, "the rest": 63}, "shares_of_the_highest_filled_state_percent": {"As 4p": 81, "Cu 3d": 14, "the rest": 5}, "shares_of_the_lowest_empty_state_percent": {"As 4s": 22, "Cu 3d": 9, "As 4p": 2, "the rest": 67}}, "ground_state": {"method": "r²SCAN+rVV10", "program": "our DFT code", "energy_above_hull_meV_per_atom": 63, "magnetic_order": "none"}, "notes_on_the_results": {"notes": ["The highest energy at which K 3p holds most of the states is −14.59 eV, and the next band begins 4.75 eV above that.", "The rest of the states lies in shells that aren't named, such as most elements' outer s, or in no orbital, as between the atoms. At the conduction-band bottom it is so large that the named shells are a poor description. Most metals' empty p shells aren't projected on, so their neighbours' counts and shares take in part of that weight.", "The remaining notes are on the crystal's structure and ground state.", "At its size, the gap in r²SCAN+rVV10 is typically 20 to 40% too narrow, by our tests, and can be under half the real one."]}, "run_times": {"this_property": ["Our DFT code, r²SCAN+rVV10 single point with density of states (16 atoms, 108 k-points, 432-point k-mesh for the density of states): 52 s on 16 vCPUs (Intel Xeon)."]}}